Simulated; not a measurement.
{"formula": "AgAlSe2", "space_group": "I-42d", "property": "point defect", "of": {"defect": "Se on Al's site"}, "method": {"name": "r²SCAN supercell at one k-point, searched from several starting structures in PBEsol, corrected for its size, and set against HSE06's band edges", "program": "VASP 6.6.1, with our DFT code for the band edges and the permittivity, and pydefect 0.10.1 for the correction", "known_error": "This sort of defect wasn't checked systematically, but donors' levels deeper than 0.1 eV were 0.4 eV from measured ones on average, and anion vacancies' 0.6 eV; formation energies were 0.5 eV off for Schottky and Frenkel pairs, nearly all in halides, and a like calculation of neutral oxygen vacancies was 0.8 eV off."}, "notes": ["Charges from +3 to −3 were calculated, in a supercell of 48 atoms whose images lie 11.0 Å apart. There, at one k-point, VASP relaxed 24 defect structures with PBEsol, and then, with r²SCAN, the best at each charge that the defect held. A relaxation stops, often at its first step in the second functional, once it is predicted to gain under 4 meV more in the first or 8 meV in the second, and that gain is counted. One that runs out of steps may have up to 50 meV left. The size correction (after Kumagai and Oba) uses a static permittivity of 8.2 to 8.6 by axis.", "The remaining notes are on the crystal's structure and ground state.", "r²SCAN puts Cu's and Ag's filled d levels too high, so such a compound's gap is typically 0.6 to 1.1 eV too narrow, and can close."], "caution": "Some of these results are doubtful; see the notes after them.", "structure": {"cell": {"a": 6.001, "c": 10.935}, "sites": [["Ag", "4a", 0, 0, 0], ["Al", "4b", 0, 0, 0.5], ["Se", "8d", 0.2875, 0.25, 0.125]], "relaxed_in": "r²SCAN", "starting_structure": "a measured one from the Crystallography Open Database"}, "values": {"host_band_gap_eV": 2.31, "stable_charges": [1, 0, -1, -2, -3], "transition_levels": [{"charges": "+1/0", "above_valence_band_eV": 0.76, "below_conduction_band_eV": 1.55}, {"charges": "0/-1", "above_valence_band_eV": 1.22, "below_conduction_band_eV": 1.09}, {"charges": "-1/-2", "above_valence_band_eV": 2.18, "below_conduction_band_eV": 0.13}, {"charges": "-2/-3", "above_valence_band_eV": 2.19, "below_conduction_band_eV": 0.12}], "formation_energy_with_fermi_level_at_valence_band_top_eV": {"+1": 0.94, "0": 1.7, "-1": 2.91, "-2": 5.09, "-3": 7.28}, "formation_energy_with_fermi_level_in_mid_gap_eV": 1.7, "growth_for_these_energies": {"favours_the_defect": "most", "chemical_potentials_from_elements_at_0_K_eV": {"Se": 0.0, "Al": -2.7}, "in_equilibrium_with": ["elemental Se", "solid AgSe₂ (structure by analogy)"]}, "opposite_growth": {"chemical_potentials_from_elements_at_0_K_eV": {"Se": -0.9, "Al": -1.17}, "in_equilibrium_with": ["elemental Ag", "solid Al₂Se₃ from the Materials Project"], "adds_to_formation_energy_eV": 2.42}, "unpaired_electrons": {"+1": 0, "0": 1, "-1": 0, "-2": 1, "-3": 0}, "capture_of_a_carrier": {"charge_before": -1, "captures": "hole", "zero_phonon_line_eV": 1.22, "relaxation_energy_eV": 0.23, "mean_phonon_energy_meV": 22, "huang_rhys_factor": null, "classical_barrier_to_nonradiative_capture_eV": 1.07, "emission_peak_if_radiative_eV": 0.99, "emission_width_at_300_K_eV": 0.26}}, "ground_state": {"method": "r²SCAN", "program": "our DFT code", "energy_above_hull_meV_per_atom": 0, "magnetic_order": "none"}, "notes_on_the_results": {"notes": ["Aligned by the mean electrostatic potential, HSE06's valence-band top lies 0.42 eV below r²SCAN's, and its conduction-band bottom 0.12 eV above r²SCAN's, whose gap is 1.76 eV with the supercell's settings. Unless it is said below, a deep level stays put while those edges move, so its depth changes by that edge's shift.", "At a charge of +1, it has 4 Se at 2.54 to 2.59 Å, where Al had 4 Se at 2.40 Å. At a charge of 0, with one unpaired electron and 70% of the atoms' spin on two Se, it has 4 Se at 2.50 to 3.05 Å, where Al had 4 Se at 2.40 Å, and lies 0.7 Å off the site. At a charge of −1, it has 3 Se at 2.49 to 2.63 Å, where Al had 4 Se at 2.40 Å, and lies 1.0 Å off the site. At a charge of −2, with one unpaired electron and 60% of the atoms' spin on two Se, it has 2 Se at 2.47 to 2.79 Å, 1 Al at 2.57 Å and 1 Ag at 2.78 Å, where Al had 4 Se at 2.40 Å, and lies 1.5 Å off the site, and one Se atom has moved 1.3 Å away from the defect's site. At a charge of −3, it has 1 Al at 2.44 Å, 2 Se at 2.52 to 2.87 Å and 1 Ag at 2.73 Å, where Al had 4 Se at 2.40 Å, and lies 1.8 Å off the site, and one Se atom has moved 1.5 Å away from the defect's site.", "At a charge of −1 the defect can capture a hole from the valence-band top, which frees 1.22 eV. The atoms then move, by 7.9 amu^½ Å in mass-weighted distance, and give 0.23 eV to phonons, so the emission peaks at 0.99 eV. Of that relaxation, 0.08 eV is the correction for the cell's size, mostly for the ions' polarisation beyond it. The motion and its forces are only those within the cell. By the forces that set off that motion, the phonons' mean energy is 22 meV, and so the Huang–Rhys factor is 11. That makes the band 0.17 eV wide at half its height in the cold, and 0.26 eV at 300 K. The two states' parabolas cross 1.1 eV up, which is the classical barrier to capture without light. Any error in HSE06's gap passes into these energies. Stiff modes rule the phonons' mean energy, and far softer ones the atoms' motion, so that Huang–Rhys factor can't be trusted. In our tests in GaN, this method's emission peaks were 0.15 to 0.9 eV too low.", "At a charge of −3 at least one starting structure didn't settle, or rearranged the whole cell, and is left out. So near the conduction-band bottom, and at so high a charge, (−1/−2) and (−2/−3) may not lie in the gap at all, given the error of the correction for the cell's size.", "The size correction reaches 1.9 eV, so the energy at a charge of −3 is less sure. The level (−2/−3) lies inside r²SCAN's own conduction band, and would leave the gap if it moved with that edge to HSE06's. The charge −2 is stable by only 0.01 eV, which is within this method's error, so it may not be stable at all. Only the nearest neighbours are listed, so longer bonds may be left out."]}, "run_times": {"this_property": ["Our DFT code, r²SCAN single point (8 atoms, 75 k-points): 19 s on 4 vCPUs (Intel Xeon).", "Our DFT code, HSE06 single point with band energies (8 atoms, 75 k-points, bands at 2 k-points): 33 s on 16 vCPUs (Intel Xeon).", "Our DFT code, r²SCAN single point with band energies (8 atoms, 5×5×5 k-mesh, bands at 4 k-points): 10 s on 4 vCPUs (Intel Xeon).", "Our DFT code, r²SCAN DFPT Γ-point phonons, permittivity and Born charges with their ground state (8 atoms, 75 k-points, 672-point k-mesh for the field's response in a reduced basis): 12 min on 16 vCPUs (Intel Xeon).", "pydefect, finite-size charge corrections, 26 runs: 2 to 4 s each on 4 vCPUs (AMD EPYC), summing to 63 s.", "Its runs, timed or not, include those on the perfect crystal, and any on an element, but not those behind its hull of competing phases."]}}